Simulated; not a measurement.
{"film": "IrSi", "face": "IrSi(011)", "precursor": "Ir(acac)(CO)2", "co_reactants": ["SiH2Cl2"], "abbreviations": {"Hacac": "acetylacetone (enol), C5H8O2", "acac": "acetylacetonate, C5H7O2"}, "about": "A calculated cycle of thermal atomic layer deposition (ALD), in growth on one face of the film itself, so it says nothing of nucleation on another material. Its values are calculated, and use a measurement only where they say so. The precursor and the process may never have been tried, and volatility wasn't calculated. * marks an adsorbed species, (g) a gas and (s) a solid. Formulas show which atoms are joined, and no multiple bonds.", "caveat": "In rev-vdW-DF2's tests of this slab with Cl, CO and an adatom, a finer k-mesh than the energies' moved an energy of adsorption by up to 0.03 eV (1.6%), and more held layers by 0.07 eV (4.1%), where the percentages are of those energies' mean size.", "series": ["Thermal ALD on IrSi(011) with SiH2Cl2, in which the metal's precursor changes", "Thermal ALD on IrSi(011) from Ir(acac)(CO)2, in which the co-reactant changes", "Thermal ALD from Ir(acac)(CO)2 and SiH2Cl2, in which the film or its face changes"], "conditions": "Ir(acac)(CO)2 at 10 Pa for 2 s, then SiH2Cl2 at 100 Pa for 10 s, each followed by 5 s in vacuum.", "method": {"slab": "The slab was cut from the crystal at rev-vdW-DF2's lattice (a = 5.556, b = 3.295, c = 6.265 Å), and is 7.4 Å thick, with its lowest 50% of atoms held and Si outermost. In rev-vdW-DF2 it had the lowest surface energy, by only 1 to 3%, of 38 endings of 9 low-index faces that aren't polar, each in its smallest cell, at chemical potentials midway between those of the film's equilibria with its two neighbouring solids.", "dft": "Plane-wave PAW DFT in our DFT code. Each adsorbed fragment and each step was calculated alone on a slab about 11 to 14 Å wide. Learned potentials proposed poses and paths, and rev-vdW-DF2 gave the structures and the adsorbates' harmonic vibrations. r²SCAN+rVV10, optB88-vdW and RPBE are single points on those. optB88-vdW is close kin to rev-vdW-DF2, so their agreement shows little. RPBE has no dispersion, and can leave a molecule unbound on those structures, which acts as a false barrier to its landing, so its kinetics means little for bulky precursors.", "network": "The steps were listed by rule: the loss of each ligand, the scissions of small fragments, chosen transfers of H and of ligands, and the ways to volatile products. A step outside that list may be faster. A metal complex or silane that any of our cycles doses is taken only in the pose in which it lands, even where a step makes it on the face. Some have a form that is lower by 0.2 to about 2 eV, so such a step can be far too slow. A larger ligand breaks down only by the one or two routes that a rough search with the learned potential PET-MAD found easiest, and takes H in one order. That choice matters: for one Ru precursor, adding other cycles' carbon fragments cut the growth 7 to 600 times, and the precursor's own deposition thousands of times.", "rates": "Harmonic transition-state theory, on the adsorbates' own modes less a saddle's lowest, with those under 50 cm⁻¹ raised to that, and ideal gases with their full entropy. There's no tunnelling, and equivalent paths count once. Diffusion and a molecule's landing in its adsorbed state are assumed to have no barrier. An atom joins or leaves a solid, with no barrier, as a bare adatom. On a flat face a lone one usually lies well above the solid, so the last ligand may leave more easily at a real step or island. A metal atom can also do so with one of the face's O, as at a kink, and in a further run with one halogen. Either can give etching, which may or may not be real. Where DFT's layers of a compound film's own elements, or of Al or Zn, gather into islands, atoms also pass straight between those and the solids, which can speed etching as well as growth, though a step's values are a lone adatom's. Other atoms first have to leave theirs.", "simulation": "Our own mean-field rate equations, with 15 sites a nm² and nothing fitted to measurements, ran from the clean face for up to 100 cycles. Residues can go on building up for thousands, so even a growth that isn't marked as still changing may later fall, or stop. By-products never return, one with a metal, Si or B but no C or H leaves no faster than its vapour pressure in that functional allows (where it isn't also a reactant, and the calculated solids and 100 Pa of O2 can make it up; RPBE's is often many powers of ten above the others', and can give false etching), and the face keeps its structure. In a cycle, residues stay on top and block the face, and a solid that their chemical potentials favour is only noted. The precursor was also run by itself, on the steps that all its cycles on this face share, and once more with its metal's carbides, nitrides, oxides and phosphides free to grow and one atomic layer of the film within reach. Any carbon of its own can also become graphite, with no barrier, in a third such run, and in no other. In those three its own O, and its N except on a nitride, are crowded as its other fragments are. No other solid has a surface of its own, so the model can miss the growth of an oxide that ends a real window. The cycles ended sooner only where they repeated exactly, or were very slow to integrate. Any others are marked as still changing if their deposit varied by over 5% plus 0.005 atoms a nm² in the last 30, unless they swing. A swing's mean can depend on the time steps. The metal and each calculated compound of the film's two elements can grow, with no barrier to nucleation or to mixing, though a bare metal atom reaches a compound only through its pure solid, and one atomic layer of the earlier film can react in each cycle, or in the whole of a reactant's run by itself. Many windows rest on that depth. Si or B that nothing takes up stays adsorbed, so its dose limits itself by assumption. Bare foreign adatoms that are under 1e-20 a site name no solid, unless the face also holds islands of them, or bare carbon chains. A gas whose solids weren't calculated is assumed to have another halide's vapour pressure: IrCl3 takes IrI3's. In rev-vdW-DF2 at 300 °C, 37 pairs of one metal's like chlorides, bromides and iodides, of which at least one was under 100 Pa, differed by a mean 0.8 powers of ten (6% of the free energy of vaporisation), and Mo's and Rh's fluorides by up to 4.", "crowding": "A fragment's binding weakens as in DFT's layers of it, or of one with the same two or more atoms other than H, and steeply beyond the densest, which a small cell can make too sharp for a large ligand. Any other, and NH3, is raised by the layer's spreading pressure times its van der Waals footprint, and if it's volatile by at most its binding. Any attraction in DFT's layers is left out, unless single atoms gather into islands. A gas with a calculated vapour pressure counts as volatile above 1e-4 Pa, a sharp switch that can itself start or stop the growth. Only this cycle's own layers lend their curves, so another cycle on this face may crowd the same fragment differently. A molecule that may lie on top of the layer takes almost no room, so one that evaporates slowly can pile up past a layer. A metal complex's saddle is raised as its reactants are, and any other by the mean of its two sides. There are no hydrogen bonds between unlike species, so NH3 and H2O are hindered too much. In 5678 of our rev-vdW-DF2 calculations of a fragment or a saddle in a layer of another, made after this rule was chosen, the mean rise was 0.52 eV, and 0.80 eV by this rule, whose mean error was 0.50 eV (77% of the rises' mean size). 40% of those layers were of O, CO, Cl or F, and 75% on pure metals. A full layer can jam, since a step's products need their whole size in it, which can give a false lack of growth. Growth can be very sensitive to those sizes: making one residue 7% smaller cut one cycle's a hundredfold, and giving fragments that differ only in H their own sizes, in place of one, moved some onsets by over 200 K, in several functionals alike. The model also assumes that H crowds only H, that bare metal atoms crowd only each other, that a co-reactant's own O, N, halogen, Si, B, Al or Zn species crowd only each other (but for O beside a halide or oxide precursor), and that all the rest crowd each other. In DFT's layers those groups do crowd each other. The assumption stands in for a real layer's defects and for reactions on top of it, so the groups' amounts can add up to more than a real face holds. One further run has a single group. Where a layer was calculated in two cells, and its lone fragment binds more strongly in the wider one than in the narrower, that gain is left out, as is any smaller repulsion."}, "checks_against_measurements": ["This model missed our pass mark against published processes (70% of each outcome right, and temperatures within 50 K, better than guessing their median and 75% in order). So did an earlier version, whose cases guided its changes. It ran at its own doses, on flat faces, and is fitted to no case, but wasn't built blind to any. Growth counted, self-limited or not, at any temperature that the paper tried, unless one foreign solid stayed favoured. The figures are rev-vdW-DF2's. Its new cases are too few for a pass. Of 6 processes that grew the metal, it grew it in 3, but all of those are just old cases with one more dose. In 6 that grew an oxide or a nitride, it grew no metal, but nothing else either. For 7 precursors, its temperatures of decomposition were a mean 219 K from the published ones (42% of the absolute temperature; +162 K with its sign), or 120 K (23%; +40 K) if their carbon can become graphite, against 85 K for guessing their median. Many of the published ones are only upper bounds, and one is disputed. On the old cases, which are no test of the changes, it grew the metal in 19 of the 24 that did (RPBE in 4, and rev-vdW-DF2 in 2 if every adsorbate crowds every other), and wrongly in 3 of the 11 that didn't. It was off by 78 K (16%; +58 K) in 18 lowest reported temperatures of growth, against 47 K for guessing, and by 267 K (50%; +255 K) in 8 of decomposition, or 126 K (24%; +37 K) with graphite, against 86 K. Temperatures outside 50 to 650 °C count as those ends, and without graphite 9 of the 15 precursors didn't decompose below 650 °C. Most of the processes that grew the metal burn the ligands of Ru, Rh or Ir, and none confirms the model's growth from a chloride, or of a silicide or an aluminide.", "Against the tabulated enthalpies of 26 whole reactions of 12 precursors (halides, carbonyls and RuO₄), for each molecule of precursor, the mean absolute error was 1.57 eV (47% of the mean size) in rev-vdW-DF2, 1.59 (47%) in r²SCAN+rVV10, 1.94 (57%) in optB88-vdW and 1.76 (52%) in RPBE. Every one was too far uphill in every method, so the methods' spread doesn't show this error. VASP repeated three of them in all but RPBE, and was a further 0.05 to 0.36 eV uphill (2% to 13% of the error). In rev-vdW-DF2, 93 differences between them of over 0.3 eV (5.1 on average) were 15% off, and 95% had the right sign. So rev-vdW-DF2 missed our pass mark (0.5 eV and 15%). For 3 that burn two precursors' ligands, the mean absolute error was 5.53 eV (8.9% of the mean size) in rev-vdW-DF2, 4.46 (7.1%) in r²SCAN+rVV10, 5.67 (9.1%) in optB88-vdW and 4.88 (7.8%) in RPBE. So rev-vdW-DF2 missed our pass mark (the same).", "Against 15 barriers of small molecules on Ru, Rh, Ir and NiAl, derived from measurements (three are those of functionals that match molecular beams, one of them RPBE), the mean absolute error was 0.41 eV (46% of the mean size) in rev-vdW-DF2, 0.50 (55%) in r²SCAN+rVV10, 0.35 (39%) in optB88-vdW and 0.16 (18%) in RPBE. On average rev-vdW-DF2 put the 7 from the gas 0.56 eV (77%) too low, the 5 splittings on the surface 0.29 eV (31%) too low and the 3 recombinations 0.28 eV (22%) too high. In rev-vdW-DF2, 29 differences between them of over 0.2 eV (0.87 on average) were 58% off, and 86% had the right sign. So rev-vdW-DF2 missed our pass mark (0.2 eV and 25%, with differences under 50% off and 85% right in sign). RPBE met it. Trends between faces are barely tested. No measured case had a halogen, a precursor or a large ligand, or was on Mo or a silicide.", "Against 9 binding energies of H, O and small molecules on Ru, Rh and Ir, derived from measurements, the mean absolute error was 0.33 eV (29% of the mean size) in rev-vdW-DF2, 0.49 (43%) in r²SCAN+rVV10, 0.33 (29%) in optB88-vdW and 0.29 (25%) in RPBE. In rev-vdW-DF2, all of them were too strong. RPBE's error is mostly that of NH₃ and two alkanes, which it binds too weakly or not at all. In rev-vdW-DF2, 7 differences between them of over 0.2 eV (0.61 on average) were 25% off, and 100% had the right sign. So rev-vdW-DF2 missed our pass mark (0.2 eV and 25%, with differences under 50% off and 85% right in sign). Trends between faces are barely tested. No measured case had a halogen, a precursor or a large ligand, or was on Mo or a compound."], "this_network": {"fragments": 81, "steps": {"with a saddle": 108, "with no saddle on their lowest proposed path": 7, "with an estimated top": 4, "dropped, since a fragment of theirs falls apart by itself": 1}, "layers": 17}, "how_steps_are_given": "Each functional's list is the reaction energy and the barrier (electronic, in eV), and log10 of the rate constant per second at 200, 300 and 400 °C. All are for the bare face, and count from reactants that lie apart, so crowding changes them. A rate is the constant times each reactant's coverage, and a landing's is for one site at its dose's pressure. The bonds and the prefactor are rev-vdW-DF2's, and the prefactor goes with the electronic barrier at 300 °C. The lists of fastest steps rank only scissions, chosen transfers and desorption, and not additions or most other reverse steps, which may be faster.", "cycle": {"simulation": "rev-vdW-DF2's at 300 °C", "outcome": "self-limited growth", "its last cycle's balance for each Ir atom, to two figures, without traces but with side reactions, which an endless supply of gas can make huge": "Ir(acac)(CO)2(g) + 1.5 SiH2Cl2(g) → 0.0098 Ir3Si4(s) + 0.016 Ir4Si5(s) + 0.9 IrSi(s) + 0.89 CH3C(O)CHCCH2(g) + 0.44 SiCl2(g) + 0.11 CH2CO(g) + 0.073 C2H4(g) + 0.5 CO2(g) + 1.6 CO(g) + 0.54 H2(g) + 2.1 HCl(g) + 0.4 H2O(g)", "route": "One closed route along that cycle's net flows, for one unit of IrSi. Others run beside it, so its net reaction needn't be the balance.", "net": {"reaction": "Ir(acac)(CO)2(g) + SiH2Cl2(g) → IrSi(s) + CH3C(O)CHCCH2(g) + 1/2 CO2(g) + 3/2 CO(g) + 2 HCl(g) + 1/2 H2O(g)", "electronic energy, and free energy at 200, 300 and 400 °C with each gas at 1 bar, in eV": {"rev-vdW-DF2": [2.72, 0.02, -0.49, -1.0], "r²SCAN+rVV10": [2.92, 0.22, -0.29, -0.8], "optB88-vdW": [2.96, 0.26, -0.25, -0.76], "RPBE": [2.56, -0.14, -0.65, -1.16]}, "agreement": "The functionals agree on the sign at 300 °C, where they differ by up to 0.40 eV, or 95% of its mean size.", "by_other_methods": {"about": "Enthalpy at 298 K, partly from measurement. The gases and the solid's free atoms are in each method, in Gaussians, with rev-vdW-DF2's vibrations. The atoms condense by their elements' measured enthalpies of sublimation (CRC Handbook, 2000), and a compound forms from its elements in rev-vdW-DF2. It has no spin–orbit coupling, whose lowering of a heavy atom would put deposition further downhill. No rate or simulation uses it. Against the tabulated enthalpies of 12 reductions of gaseous halides and oxides by H₂, the mean absolute error was 0.46 eV (20% of the mean size) in ωB97M-V, 0.55 (23%) in ωB97M(2) and 0.35 (15%) in CCSD(T). So ωB97M-V missed our pass mark (0.5 eV and 15%). On the 26 reactions by which the slabs' methods were checked, the mean absolute error was 0.72 eV (21% of the mean size) in ωB97M-V, 0.85 (25%) in ωB97M(2) and 0.32 (9.4%) in CCSD(T). On the 3 that burn ligands, the mean absolute error was 1.68 eV (2.7% of the mean size) in ωB97M-V, 1.68 (2.7%) in ωB97M(2) and 0.32 (2.1%) in CCSD(T) (on the 1 that gave a value). No scored case had Rh or Ir.", "enthalpy_at_25_°C_eV": {"CCSD(T)": 2.24, "ωB97M-V": 2.11, "ωB97M(2)": 2.85}}}, "doses": [{"dose": "Ir(acac)(CO)2", "sum": "Ir(acac)(CO)2(g) + SiCl2* → IrSi(s) + CH3C(O)CHCCH2(g) + 1/2 CO2(g) + 3/2 CO(g) + 1/2 H2O(g) + 2 Cl*", "steps": [{"step": "Ir(acac)(CO)2(g) → Ir(acac)(CO)2*", "rev-vdW-DF2": [-2.76, 0.0, 3.6, 3.6, 3.6], "r²SCAN+rVV10": [-3.34, 0.0, 3.6, 3.6, 3.6], "optB88-vdW": [-2.64, 0.0, 3.6, 3.6, 3.6], "RPBE": [-0.68, 0.0, 3.6, 3.4, 2.6]}, {"step": "Ir(acac)(CO)2* → Ir(CO)2* + acac*", "rev-vdW-DF2": [-1.32, 0.16, 12.2, 12.5, 12.7], "r²SCAN+rVV10": [-1.43, 0.26, 11.1, 11.6, 12.0], "optB88-vdW": [-1.2, 0.08, 13.0, 13.1, 13.1], "RPBE": [-1.1, 0.0, 13.0, 13.1, 13.1], "bonds_at_the_saddle": "Ir–O 2.60 Å", "log10_prefactor": 13.9}, {"step": "acac* → CH3C(O)CHC(CH2)O* + H*", "rev-vdW-DF2": [-0.31, 0.46, 10.2, 10.8, 11.3], "r²SCAN+rVV10": [-0.55, 0.5, 9.7, 10.5, 11.0], "optB88-vdW": [-0.17, 0.34, 11.4, 11.9, 12.2], "RPBE": [-0.15, 0.2, 12.9, 13.1, 13.1], "bonds_at_the_saddle": "C–H 1.42 Å", "log10_prefactor": 14.9}, {"step": "CH3C(O)CHC(CH2)O* → CH3C(O)CHCCH2* + O*", "rev-vdW-DF2": [1.0, 1.42, -0.4, 2.2, 4.0], "r²SCAN+rVV10": [1.21, 1.6, -2.3, 0.6, 2.7], "optB88-vdW": [0.82, 1.22, 1.7, 4.0, 5.5], "RPBE": [0.71, 1.16, 2.4, 4.5, 6.0], "bonds_at_the_saddle": "C–O 2.47 Å", "log10_prefactor": 14.7}, {"step": "CH3C(O)CHCCH2* → CH3C(O)CHCCH2(g)", "rev-vdW-DF2": [2.94, 2.94, -10.4, -5.1, -1.4], "r²SCAN+rVV10": [3.31, 3.31, -14.4, -8.4, -4.2], "optB88-vdW": [2.85, 2.85, -9.5, -4.4, -0.8], "RPBE": [1.54, 1.54, 4.4, 7.2, 9.1], "log10_prefactor": 20.7}, {"step": "Ir(CO)2* → Ir(CO)* + CO*", "rev-vdW-DF2": [0.51, 1.22, -0.7, 1.5, 3.1], "r²SCAN+rVV10": [0.63, 1.43, -2.9, -0.3, 1.6], "optB88-vdW": [0.49, 1.14, 0.1, 2.2, 3.7], "RPBE": [0.55, 1.2, -0.5, 1.7, 3.2], "bonds_at_the_saddle": "Ir–C 3.02 Å", "log10_prefactor": 12.3}, {"step": "SiCl2* → SiCl* + Cl*", "rev-vdW-DF2": [-0.03, 0.36, 9.1, 9.8, 10.2], "r²SCAN+rVV10": [-0.03, 0.39, 8.7, 9.4, 10.0], "optB88-vdW": [0.01, 0.38, 8.9, 9.6, 10.1], "RPBE": [-0.24, 0.28, 9.9, 10.4, 10.8], "bonds_at_the_saddle": "Si–Cl 3.60 Å", "log10_prefactor": 12.9}, {"step": "Ir(CO)* → Ir* + CO*", "rev-vdW-DF2": [0.98, 1.49, -3.3, -0.5, 1.4], "r²SCAN+rVV10": [1.12, 1.62, -4.6, -1.7, 0.4], "optB88-vdW": [0.94, 1.48, -3.2, -0.4, 1.5], "RPBE": [1.11, 1.63, -4.8, -1.8, 0.3], "bonds_at_the_saddle": "Ir–C 2.64 Å", "log10_prefactor": 12.5}, {"step": "SiCl* → Cl* + Si*", "rev-vdW-DF2": [-0.21, 0.41, 8.2, 9.0, 9.5], "r²SCAN+rVV10": [-0.24, 0.5, 7.3, 8.2, 8.8], "optB88-vdW": [-0.2, 0.36, 8.8, 9.5, 9.9], "RPBE": [-0.13, 0.58, 6.4, 7.5, 8.2], "bonds_at_the_saddle": "Si–Cl 2.14 Å", "log10_prefactor": 12.6}, {"step": "CO* + O* → CO2*", "times": "1/2", "rev-vdW-DF2": [-0.41, 0.23, 10.5, 10.9, 11.2], "r²SCAN+rVV10": [-0.5, 0.22, 10.5, 10.9, 11.3], "optB88-vdW": [-0.34, 0.21, 10.6, 11.1, 11.3], "RPBE": [-0.39, 0.19, 10.9, 11.3, 11.5], "bonds_at_the_saddle": "C–O 2.06 Å", "log10_prefactor": 12.9}, {"step": "CO2* → CO2(g)", "times": "1/2", "rev-vdW-DF2": [0.97, 0.97, 6.3, 8.0, 9.2], "r²SCAN+rVV10": [1.22, 1.22, 3.6, 5.8, 7.3], "optB88-vdW": [0.95, 0.95, 6.6, 8.2, 9.4], "RPBE": [0.3, 0.3, 13.0, 13.1, 13.1], "log10_prefactor": 16.6}, {"step": "CO* → CO(g)", "times": "3/2", "rev-vdW-DF2": [1.51, 1.51, 0.9, 3.5, 5.4], "r²SCAN+rVV10": [1.62, 1.62, -0.3, 2.5, 4.5], "optB88-vdW": [1.44, 1.44, 1.6, 4.1, 5.9], "RPBE": [1.07, 1.07, 5.5, 7.3, 8.6], "log10_prefactor": 16.8}, {"step": "H* + O* → OH*", "times": "1/2", "rev-vdW-DF2": [-1.06, 0.36, 9.6, 10.2, 10.6], "r²SCAN+rVV10": [-1.05, 0.49, 8.3, 9.1, 9.7], "optB88-vdW": [-1.09, 0.38, 9.5, 10.1, 10.5], "RPBE": [-1.2, 0.29, 10.4, 10.9, 11.2], "bonds_at_the_saddle": "O–H 1.57 Å", "log10_prefactor": 13.4}, {"step": "OH* + H* → H2O*", "times": "1/2", "rev-vdW-DF2": [0.89, 1.1, 1.2, 3.2, 4.6], "r²SCAN+rVV10": [1.04, 1.25, -0.4, 1.9, 3.5], "optB88-vdW": [0.91, 1.16, 0.6, 2.6, 4.1], "RPBE": [0.87, 1.15, 0.7, 2.7, 4.2], "bonds_at_the_saddle": "O–H 1.22 Å", "log10_prefactor": 12.8}, {"step": "H2O* → H2O(g)", "times": "1/2", "rev-vdW-DF2": [0.73, 0.73, 8.5, 9.6, 10.4], "r²SCAN+rVV10": [0.92, 0.92, 6.5, 8.0, 9.0], "optB88-vdW": [0.68, 0.68, 9.0, 10.1, 10.8], "RPBE": [0.33, 0.33, 12.7, 13.1, 13.1], "log10_prefactor": 16.0}, {"step": "Ir* → Ir(s)", "reaction_energy_eV": {"rev-vdW-DF2": -1.2, "r²SCAN+rVV10": -1.33, "optB88-vdW": -1.1, "RPBE": -1.08}}, {"step": "Ir(s) + Si* → IrSi(s)", "reaction_energy_eV": {"rev-vdW-DF2": -0.79, "r²SCAN+rVV10": -0.95, "optB88-vdW": -0.81, "RPBE": -0.82}}]}, {"dose": "SiH2Cl2", "sum": "SiH2Cl2(g) + 2 Cl* → SiCl2* + 2 HCl(g)", "steps": [{"step": "SiH2Cl2(g) → SiH2Cl2*", "rev-vdW-DF2": [-0.44, 0.0, 4.9, 4.9, 4.8], "r²SCAN+rVV10": [-0.51, 0.0, 4.9, 4.9, 4.8], "optB88-vdW": [-0.49, 0.0, 4.9, 4.9, 4.8], "RPBE": [0.24, 0.24, -1.1, -0.4, 0.1]}, {"step": "SiH2Cl2* → SiHCl2* + H*", "rev-vdW-DF2": [-1.63, 0.04, 11.9, 12.0, 12.0], "r²SCAN+rVV10": [-1.97, 0.01, 12.2, 12.2, 12.2], "optB88-vdW": [-1.38, 0.09, 11.3, 11.5, 11.6], "RPBE": [-1.35, 0.13, 10.9, 11.1, 11.3], "bonds_at_the_saddle": "Si–H 1.57 Å", "log10_prefactor": 12.3}, {"step": "SiHCl2* → SiCl2* + H*", "rev-vdW-DF2": [-0.29, 0.45, 8.6, 9.4, 9.9], "r²SCAN+rVV10": [-0.38, 0.48, 8.2, 9.1, 9.7], "optB88-vdW": [-0.28, 0.39, 9.1, 9.9, 10.4], "RPBE": [-0.27, 0.43, 8.7, 9.5, 10.1], "bonds_at_the_saddle": "Si–H 3.04 Å", "log10_prefactor": 13.3}, {"step": "Cl* + H* → HCl*", "times": "2", "rev-vdW-DF2": [1.39, 1.47, -1.6, 1.0, 2.8], "r²SCAN+rVV10": [1.67, 1.75, -4.6, -1.4, 0.7], "optB88-vdW": [1.33, 1.43, -1.2, 1.3, 3.1], "RPBE": [1.32, 1.55, -2.4, 0.3, 2.2], "bonds_at_the_saddle": "Cl–H 1.55 Å", "log10_prefactor": 13.9}, {"step": "HCl* → HCl(g)", "times": "2", "rev-vdW-DF2": [0.34, 0.34, 10.9, 11.4, 11.7], "r²SCAN+rVV10": [0.39, 0.39, 10.3, 10.9, 11.4], "optB88-vdW": [0.36, 0.36, 10.6, 11.2, 11.6], "RPBE": [0.0, 0.0, 13.0, 13.1, 13.1], "log10_prefactor": 14.4}]}]}, "competing_reactions": {"fastest_steps_of_each_reactant_and_ligand": {"Ir(acac)(CO)2*": [{"step": "Ir(acac)(CO)2* → Ir(CO)2* + acac*", "values": "as above"}, {"step": "Ir(acac)(CO)2* → Ir(CH3C(O)CHC(CH2)O)(CO)2* + H*", "rev-vdW-DF2": [-0.28, 0.45, 8.5, 9.1, 9.5], "r²SCAN+rVV10": [-0.5, 0.35, 9.6, 10.0, 10.2], "optB88-vdW": [-0.24, 0.45, 8.5, 9.0, 9.5], "RPBE": [-0.41, 0.62, 6.7, 7.5, 8.2], "bonds_at_the_saddle": "C–H 1.53 Å", "log10_prefactor": 13.0}, {"step": "Ir(acac)(CO)2* → Ir(acac)(CO)* + CO*", "rev-vdW-DF2": [-0.99, 0.46, 8.2, 9.1, 9.7], "r²SCAN+rVV10": [-1.09, 0.63, 6.5, 7.6, 8.5], "optB88-vdW": [-0.87, 0.34, 9.6, 10.2, 10.7], "RPBE": [-0.73, 0.1, 12.1, 12.3, 12.4], "bonds_at_the_saddle": "Ir–C 2.07 Å", "log10_prefactor": 13.2}, {"step": "Ir(acac)(CO)2* → Ir(acac)(CO)2(g)", "rev-vdW-DF2": [2.76, 2.76, -10.1, -5.1, -1.5], "r²SCAN+rVV10": [3.34, 3.34, -16.3, -10.2, -5.9], "optB88-vdW": [2.64, 2.64, -8.8, -4.0, -0.6], "RPBE": [0.68, 0.68, 12.1, 13.1, 13.1], "log10_prefactor": 19.2}], "SiH2Cl2*": [{"step": "SiH2Cl2* → SiH2Cl* + Cl*", "note": "Its lowest proposed path had no saddle. Any further barrier is the height of a pose on that path over the lowest one. In DFT further bonds parted beyond its top.", "rev-vdW-DF2": [-1.77, 0.02, 13.0, 13.1, 13.1], "r²SCAN+rVV10": [-2.05, 0.03, 12.8, 13.0, 13.1], "optB88-vdW": [-1.59, 0.01, 13.0, 13.1, 13.1], "RPBE": [-1.56, 0.0, 13.0, 13.1, 13.1], "log10_prefactor": 13.3}, {"step": "SiH2Cl2* → SiH2Cl2(g)", "rev-vdW-DF2": [0.44, 0.44, 11.6, 12.3, 12.8], "r²SCAN+rVV10": [0.51, 0.51, 10.9, 11.7, 12.2], "optB88-vdW": [0.49, 0.49, 11.2, 11.9, 12.4], "RPBE": [-0.24, 0.0, 13.0, 13.1, 13.1], "log10_prefactor": 16.2}, {"step": "SiH2Cl2* → SiHCl2* + H*", "values": "as above"}], "acac*": [{"step": "acac* → CH3C(O)CHC(CH2)O* + H*", "values": "as above"}], "CO*": [{"step": "CO* → CO(g)", "values": "as above"}, {"step": "CO* → C* + O*", "rev-vdW-DF2": [1.82, 2.46, -13.0, -8.5, -5.4], "r²SCAN+rVV10": [1.65, 2.65, -15.1, -10.2, -6.8], "optB88-vdW": [1.86, 2.35, -11.9, -7.6, -4.6], "RPBE": [1.94, 2.48, -13.2, -8.7, -5.5], "bonds_at_the_saddle": "C–O 2.24 Å", "log10_prefactor": 13.1}]}, "the_precursor_alone": {"about": "One dose and purge of the precursor on the clean face at 400 °C, in rev-vdW-DF2's simulation.", "gases_given_off_less_taken_up_per_nm2": {"CO(g)": 65, "Ir(acac)(CO)2(g)": -35, "CH3C(O)CHCCH2(g)": 34, "H2O(g)": 17, "CO2(g)": 4.4, "H2(g)": 0.11, "CH3CCH(g)": 0.086}, "left_on_each_nm2": {"O*": 13, "SiOC(CH3)(CHC(CH3)(O))*": 0.45}, "one_of_its_routes": "Ir(acac)(CO)2(g) → Ir(s) + CH3C(O)CHCCH2(g) + 2 CO(g) + 1/2 H2O(g) + 1/2 O*", "steps": [{"step": "Ir(acac)(CO)2(g) → Ir(acac)(CO)2*", "values": "as above"}, {"step": "Ir(acac)(CO)2* → Ir(CO)2* + acac*", "values": "as above"}, {"step": "acac* → CH3C(O)CHC(CH2)O* + H*", "values": "as above"}, {"step": "CH3C(O)CHC(CH2)O* → CH3C(O)CHCCH2* + O*", "values": "as above"}, {"step": "CH3C(O)CHCCH2* → CH3C(O)CHCCH2(g)", "values": "as above"}, {"step": "Ir(CO)2* → Ir(CO)* + CO*", "values": "as above"}, {"step": "Ir(CO)* → Ir* + CO*", "values": "as above"}, {"step": "CO* → CO(g)", "times": "2", "values": "as above"}, {"step": "H* + O* → OH*", "times": "1/2", "values": "as above"}, {"step": "OH* + H* → H2O*", "times": "1/2", "values": "as above"}, {"step": "H2O* → H2O(g)", "times": "1/2", "values": "as above"}, {"step": "Ir* → Ir(s)", "values": "as above"}]}, "by_thermodynamics": {"about": "Each reactant's most favourable overall reaction by itself or with the film, whatever its rate, among the calculated solids and this network's gases, by rev-vdW-DF2's free energy at 300 °C.", "Ir(acac)(CO)2": {"reaction": "7/2 IrSi(s) + Ir(acac)(CO)2(g) → 3/2 Ir3Si(s) + 2 SiO2(s) + 21/4 C(s) + 7/4 CH4(g)", "electronic energy, and free energy at 200, 300 and 400 °C with each gas at 1 bar, in eV": {"rev-vdW-DF2": [-9.79, -9.43, -9.35, -9.25], "r²SCAN+rVV10": [-10.62, -10.26, -10.17, -10.08], "optB88-vdW": [-10.16, -9.8, -9.72, -9.62], "RPBE": [-7.4, -7.03, -6.95, -6.85]}, "agreement": "The functionals agree on the sign at 300 °C, where they differ by up to 3.22 eV, or 36% of its mean size."}, "SiH2Cl2": {"reaction": "2 IrSi(s) + SiH2Cl2(g) → 1/2 Ir4Si5(s) + 1/2 SiCl4(g) + H2(g)", "electronic energy, and free energy at 200, 300 and 400 °C with each gas at 1 bar, in eV": {"rev-vdW-DF2": [-0.34, -0.47, -0.5, -0.52], "r²SCAN+rVV10": [-0.38, -0.51, -0.53, -0.55], "optB88-vdW": [-0.29, -0.42, -0.44, -0.46], "RPBE": [-0.22, -0.35, -0.37, -0.39]}, "agreement": "The functionals agree on the sign at 300 °C, where they differ by up to 0.16 eV, or 35% of its mean size."}}, "decomposition_in_the_gas": {"method": "Single points in Gaussian bases in our DFT code, on PBE0-D3(BJ) structures, for the single steps that a search with the learned potential OrbMol-v2 found likeliest. Saddles have transition-state theory's rates, and bonds that break without one a ceiling, from rejoining at every collision. The rates are for 10 Pa of the vapour in 100 Pa of N2, and are forward ones alone, so less is lost where the products rejoin. Surfaces, chains and routes of several steps aren't counted, and can be far faster. Against 5 measured rates of silanes' and aluminium alkyls' eliminations at high pressure, the rates were off by a mean factor of 18.1 in ωB97M-V, 19.8 in PBE0-D3(BJ) and 86.0 in r²SCAN-D4. As free-energy barriers, in ωB97M-V, 8 differences between them of over 0.2 eV (0.68 on average) were 29% off, and 100% had the right sign. So ωB97M-V missed our pass mark (tenfold, with differences under 50% off and 85% right in sign). No transition metal's rate was checked, nor the slowing at low pressure. These rates aren't in the simulation.", "Ir(acac)(CO)2": {"fastest_at_400_°C": "Ir(acac)(CO)2 → Ir(acac)(CO) + CO", "log10 of a ceiling on the calculated channels' forward rate per second at 200, 300 and 400 °C": {"ωB97M-V": [-11.7, -6.4, -2.7], "PBE0-D3(BJ)": [-14.8, -9.0, -5.0], "r²SCAN-D4": [-15.8, -9.8, -5.7], "ωB97M(2)": [-13.8, -8.1, -4.2], "CCSD(T)": [-12.9, -7.4, -3.6]}}, "SiH2Cl2": {"fastest_at_400_°C": "SiH2Cl2 → SiHCl + HCl", "log10 of the calculated channels' forward rate per second at 200, 300 and 400 °C": {"ωB97M-V": [-18.9, -13.3, -9.4], "PBE0-D3(BJ)": [-17.4, -12.1, -8.4], "r²SCAN-D4": [-18.2, -12.7, -8.9], "ωB97M(2)": [-19.7, -14.0, -10.0], "CCSD(T)": [-19.3, -13.6, -9.7]}}}}, "simulated_growth": {"about": "Simulated every 25 °C. Growth is the metal's atoms a nm² in the last cycle, and counts from 0.15. It's unlimited, as in chemical vapour deposition, if it's over 30 or if a dose of the precursor by itself still deposits over a quarter as much after 200 to 1,900 s of it, on the shared steps, which lack any traps or routes that this cycle's add. That deposit may then still be changing, by tenfold or more. What one reactant deposits otherwise is named at about that share, and etching is a net loss of the metal. Such rates assume an endless supply of gas. Self-limited growth needn't be saturated, since the cycle may clear the residues that stop a reactant by itself. A window is where growth is self-limited, the metal's share of the deposit is within 9 at.% of the film's, the precursor doesn't go on depositing with its residues, and no foreign solid is named. One is named only if it's favoured at the end of every dose (in unlimited growth, of the precursor's), among the elements and the incomplete set of compounds, nearly all binary, that were calculated. The face also has to hold over one atom a nm² of each of its foreign elements, even if only in whole ligands, so a solid may be favoured within a window too. Of several, the one that gains most for each of its atoms is named, though another may be more stable. Where the cycles swing, and no solid passes that test in all of them, one that passes it in over half of them is named. All four functionals put every checked deposition from a halide, a carbonyl or RuO4 too far uphill, by about half of its enthalpy's mean size, so a lack of growth, or etching, may be false even where they agree.", "doubt": "At 350 °C in r²SCAN+rVV10; 425 °C in optB88-vdW the deposit's ratio of Si to Ir is over an eighth off 1, so some or all of it is another silicide or the metal, though it counts as IrSi. Any metal from the precursor by itself grows at this compound face's rates, though it would soon cover the face, so such growth may be false. As the precursor lands, a ligand already lets go of much of its hold on the metal, so its binding includes that, and its first barriers aren't those of the whole molecule. Whether a search finds such a form is partly chance, and can make similar precursors' binding differ by over 2 eV. The precursor's carbon has no sink in the model's main runs, so any that stays shuts the face, and limits the growth by assumption. A lack of deposition by the precursor alone, or a window's upper end, is therefore no sign that it's stable. In the other limit, if its carbon can also become graphite with no barrier, which may be too easy, the precursor alone first goes on depositing at 550 °C in rev-vdW-DF2. Only bare C atoms and chains become graphite, so any other fragments can jam the face, and delay that by over 100 K. At 375 to 400 °C in r²SCAN+rVV10; 350 to 425 °C in optB88-vdW the cycles don't settle, but swing, and their mean is given. Such swings need the model's uniform layer, and may not be real. Near or below the simulated amounts of O*, DFT's layers rebuild the face or react, so their saturation is unsure, and a real face may go on reacting.", "rev-vdW-DF2": {"outcomes": {"50 to 200 °C": "no growth of IrSi, with solid SiO2 favoured", "225 to 250 °C": "self-limited growth, with solid SiO2 favoured", "275 °C": "self-limited growth, off the film's composition, with solid SiO2 favoured", "300 °C": "self-limited growth", "325 to 400 °C": "self-limited growth, with solid SiO2 favoured", "425 to 450 °C": "self-limited growth, with solid SiO2 favoured; a dose converts or removes nearly all of the main solid within reach, so the amounts may depend on that assumed depth", "475 °C": "unlimited growth, with solid SiO2 favoured; a dose converts or removes nearly all of the main solid within reach, so the amounts may depend on that assumed depth", "500 °C": "unlimited growth, off the film's composition, with solid SiO2 favoured; a dose converts or removes nearly all of the main solid within reach, so the amounts may depend on that assumed depth", "525 °C": "unlimited growth, with solid SiO2 favoured; a dose converts or removes nearly all of the main solid within reach, so the amounts may depend on that assumed depth", "550 to 650 °C": "unlimited growth, off the film's composition, with solid SiO2 favoured"}, "°C": [100, 150, 200, 250, 300, 350, 400], "Ir in a cycle": [0, 0, 0.05, 1.1, 5.8, 2.0, 5.9], "Si in a cycle": [0, 0, 0.05, 0.84, 6.0, 1.9, 5.4], "Ir from the precursor alone, with no sink for its carbon": [0, 0, 0.014, 0.02, 0, 0, 0], "Ir from the precursor alone, if its residues can form solids, and its carbon graphite, with no barrier": [0, 0, 0.014, 0.02, 0, 0, 0], "C left in broken ligands by its first dose": [7.7, 7.6, 6.4, 3.2, 0, 0.0056, 2.2], "at_200_°C_where_the_cycles_give_no_growth": {"left_on_each_nm2": {"Ir(CO)*": 4.1, "SiCl2*": 3.8, "Cl*": 0.83, "Ir(CO)2*": 0.47}, "most_limiting_step": "Ir(CO)* → Ir* + CO*, in the dose and purge of SiH2Cl2. Its barrier on the bare face is 1.49 eV. Made ten times faster both ways, it raises the growth a few cycles later from 0.05 to 0.26, the most of 23 tried that pile up no residue. Over the last 20 of 200 more cycles the mean growth is 0.26 with that haste, and 0.05 without. It makes a bare adatom, which real growth may not need."}}, "r²SCAN+rVV10": {"outcomes": {"50 to 225 °C": "no growth of IrSi, with solid SiO2 favoured", "250 °C": "no growth of IrSi, with solid C favoured", "275 to 325 °C": "self-limited growth, with solid SiO2 favoured", "350 °C": "self-limited growth", "375 to 450 °C": "self-limited growth, with solid SiO2 favoured", "475 to 525 °C": "self-limited growth, with solid SiO2 favoured; a dose converts or removes nearly all of the main solid within reach, so the amounts may depend on that assumed depth", "550 °C": "self-limited growth; a dose converts or removes nearly all of the main solid within reach, so the amounts may depend on that assumed depth", "575 °C": "unlimited growth, with solid SiO2 favoured; a dose converts or removes nearly all of the main solid within reach, so the amounts may depend on that assumed depth", "600 to 650 °C": "unlimited growth, off the film's composition, with solid SiO2 favoured; a dose converts or removes nearly all of the main solid within reach, so the amounts may depend on that assumed depth"}, "°C": [100, 150, 200, 250, 300, 350, 400], "Ir in a cycle": [0, 0, 0, 0.078, 0.98, 5.2, 1.4], "Si in a cycle": [0, 0, 0, 0.06, 0.99, 4.5, 1.4], "Ir from the precursor alone, with no sink for its carbon": [0, 0, 0, 0.02, 0.025, 0, 0], "Ir from the precursor alone, if its residues can form solids, and its carbon graphite, with no barrier": [0, 0, 0, 0.02, 0.025, 0, 0], "still_changing_in_the_last_cycle": "250 °C", "where_the_layer_swings_from_cycle_to_cycle_so_that_the_last_ones'_mean_is_given": "375 to 550 °C", "C left in broken ligands by its first dose": [9.0, 8.4, 7.7, 5.1, 1.5, 0.16, 0.11], "at_250_°C_where_the_cycles_give_no_growth": {"left_on_each_nm2": {"Cl*": 7.0, "Ir(CO)*": 3.6, "Ir(CO)2*": 0.76, "SiCl2*": 0.36}, "most_limiting_step": "Ir(CO)* → Ir* + CO*, in the dose and purge of SiH2Cl2. Its barrier on the bare face is 1.62 eV. Made ten times faster both ways, it raises the growth a few cycles later from 0.078 to 0.29, the most of 20 tried that pile up no residue. Over the last 20 of 200 more cycles the mean growth is 0.29 with that haste, and 0.078 without. It makes a bare adatom, which real growth may not need."}}, "optB88-vdW": {"outcomes": {"50 to 200 °C": "no growth of IrSi, with solid SiO2 favoured", "225 to 275 °C": "self-limited growth, off the film's composition, with solid SiO2 favoured", "300 to 350 °C": "self-limited growth, with solid SiO2 favoured", "375 to 400 °C": "self-limited growth, off the film's composition, with solid SiO2 favoured; a dose converts or removes nearly all of the main solid within reach, so the amounts may depend on that assumed depth", "425 to 450 °C": "self-limited growth; a dose converts or removes nearly all of the main solid within reach, so the amounts may depend on that assumed depth", "475 to 650 °C": "unlimited growth, off the film's composition, with solid SiO2 favoured; a dose converts or removes nearly all of the main solid within reach, so the amounts may depend on that assumed depth"}, "°C": [100, 150, 200, 250, 300, 350, 400], "Ir in a cycle": [0, 0, 0.069, 1.7, 0.52, 2.1, 13], "Si in a cycle": [0, 0, 0.069, 0.31, 0.51, 1.8, 8.8], "Ir from the precursor alone, with no sink for its carbon": [0, 0, 0.019, 0.017, 0, 0, 0], "Ir from the precursor alone, if its residues can form solids, and its carbon graphite, with no barrier": [0, 0, 0.019, 0.017, 0, 0, 0], "where_the_layer_swings_from_cycle_to_cycle_so_that_the_last_ones'_mean_is_given": "350 to 450 °C", "C left in broken ligands by its first dose": [7.7, 7.3, 2.6, 1.6, 0.09, 0.1, 1.4], "at_200_°C_where_the_cycles_give_no_growth": {"left_on_each_nm2": {"Ir(CO)*": 4.5, "Cl*": 4.4, "SiCl2*": 1.0, "O*": 0.24}, "most_limiting_step": "Ir(CO)* → Ir* + CO*, in the dose and purge of SiH2Cl2. Its barrier on the bare face is 1.48 eV. Made ten times faster both ways, it raises the growth a few cycles later from 0.069 to 0.47, the most of 17 tried that pile up no residue. Over the last 20 of 200 more cycles the mean growth is 0.47 with that haste, and 0.057 without. It makes a bare adatom, which real growth may not need."}}, "RPBE": {"outcomes": {"50 to 300 °C": "no growth of IrSi, with solid SiO2 favoured", "325 to 500 °C": "self-limited growth, off the film's composition, with solid SiO2 favoured", "525 to 550 °C": "self-limited growth", "575 to 650 °C": "self-limited growth; a dose converts or removes nearly all of the main solid within reach, so the amounts may depend on that assumed depth"}, "°C": [100, 150, 200, 250, 300, 350, 400], "Ir in a cycle": [0, 0, 0, 0.048, 0.12, 0.26, 0.85], "Si in a cycle": [0, 0, 0, 0, 0, 0.015, 0.07], "Ir from the precursor alone, with no sink for its carbon": [0, 0, 0, 0.013, 0.029, 0.017, 0.018], "Ir from the precursor alone, if its residues can form solids, and its carbon graphite, with no barrier": [0, 0, 0, 0.013, 0.029, 0.017, 0.018], "still_changing_in_the_last_cycle": "250 to 275 °C", "earlier_cycles_that_did_grow_where_the_last_doesn't,_if_ten_or_more": {"275 °C": 34, "300 °C": 25}, "C left in broken ligands by its first dose": [5.4, 0, 0, 0, 0, 0, 0], "at_300_°C_where_the_cycles_give_no_growth": {"left_on_each_nm2": {"Cl*": 5.1, "OH*": 4.2, "O*": 0.75, "Ir(CO)*": 0.28}, "most_limiting_step": "OH* + H* → H2O*, in the dose and purge of Ir(acac)(CO)2. Its barrier on the bare face is 1.15 eV. Made ten times faster both ways, it raises the growth a few cycles later from 0.12 to 0.18, the most of 13 tried that pile up no residue. Over the last 20 of 200 more cycles the mean growth is 0.23 with that haste, and 0.12 without."}}, "rev-vdW-DF2, if every adsorbate crowds every other": {"50 to 275 °C": "no growth of IrSi, with solid SiO2 favoured", "300 °C": "self-limited growth", "325 to 475 °C": "no growth of IrSi, with solid SiO2 favoured", "500 to 575 °C": "self-limited growth, off the film's composition, with solid SiO2 favoured", "600 °C": "unlimited growth, with solid SiO2 favoured", "625 to 650 °C": "unlimited growth, off the film's composition, with solid SiO2 favoured"}, "rev-vdW-DF2, if a metal atom can join or leave the film with one halogen, as at a kink": {"50 to 200 °C": "no growth of IrSi, with solid SiO2 favoured", "225 to 250 °C": "self-limited growth, with solid SiO2 favoured", "275 °C": "self-limited growth, off the film's composition, with solid SiO2 favoured", "300 °C": "self-limited growth", "325 to 400 °C": "self-limited growth, with solid SiO2 favoured", "425 to 450 °C": "self-limited growth, with solid SiO2 favoured; a dose converts or removes nearly all of the main solid within reach, so the amounts may depend on that assumed depth", "475 °C": "unlimited growth, with solid SiO2 favoured; a dose converts or removes nearly all of the main solid within reach, so the amounts may depend on that assumed depth", "500 °C": "unlimited growth, off the film's composition, with solid SiO2 favoured; a dose converts or removes nearly all of the main solid within reach, so the amounts may depend on that assumed depth", "525 °C": "unlimited growth, with solid SiO2 favoured; a dose converts or removes nearly all of the main solid within reach, so the amounts may depend on that assumed depth", "550 to 650 °C": "unlimited growth, off the film's composition, with solid SiO2 favoured"}}, "one_simulated_cycle": {"about": "Cycle 35 of rev-vdW-DF2's simulation at 300 °C, on each nm². Only the largest amounts are given.", "doses": [{"dose": "Ir(acac)(CO)2", "gases_given_off_less_taken_up": {"CO(g)": 8.5, "Ir(acac)(CO)2(g)": -5.8, "CH3C(O)CHCCH2(g)": 5.1, "CO2(g)": 2.6, "H2O(g)": 2.3, "SiCl2(g)": 1.6, "CH2CO(g)": 0.64}, "left_after_its_purge": {"Cl*": 4.1, "Ir(CO)*": 0.81, "OH*": 0.45, "Ir(CO)2*": 0.12, "H*": 0.091}, "change_in_solids": {"IrSi(s)": 1.6, "Ir3Si(s)": 1.3, "Ir2Si(s)": 0.12, "Ir4Si5(s)": -0.12, "Ir(s)": 0.084}}, {"dose": "SiH2Cl2", "gases_given_off_less_taken_up": {"HCl(g)": 12, "SiH2Cl2(g)": -8.6, "H2(g)": 3.0, "SiCl2(g)": 0.93, "CO(g)": 0.72, "CO2(g)": 0.32, "H2O(g)": 0.028}, "left_after_its_purge": {"SiCl2*": 3.5, "Cl*": 0.85, "OH*": 0.1, "SiCl*": 0.085}, "change_in_solids": {"IrSi(s)": 3.6, "Ir3Si(s)": -1.3, "Ir4Si5(s)": 0.21, "Ir3Si4(s)": 0.13, "Ir2Si(s)": -0.12}}]}, "simulated_window_up_to_400_°C": {"rev-vdW-DF2": "300 °C", "r²SCAN+rVV10": "350 °C", "optB88-vdW": "none", "RPBE": "none", "agreement": "The functionals disagree on whether there is one.", "rev-vdW-DF2, if every adsorbate crowds every other": "300 °C", "rev-vdW-DF2, if a metal atom can join or leave the film with one halogen, as at a kink": "300 °C", "what the precursor's own deposition leaves of each window if its carbon can also become graphite with no barrier": {"rev-vdW-DF2": "300 °C", "r²SCAN+rVV10": "350 °C"}, "caveat": "Within rev-vdW-DF2's window, a long dose of the precursor by itself favours solid SiO2. It might go on decomposing on that solid, which the model can't show, so a real window may end far lower.", "solids_within_a_cycle": "At 300 °C rev-vdW-DF2 favours solid SiO2 after Ir(acac)(CO)2, by 1.05 eV an atom. The model keeps such atoms on top, for another dose to remove, so a real film may be less pure, or that solid.", "self-limited growth, without the window's other conditions": {"rev-vdW-DF2": "225 to 400 °C", "r²SCAN+rVV10": "275 to 400 °C", "optB88-vdW": "225 to 400 °C", "RPBE": "325 to 400 °C"}}}